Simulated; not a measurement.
{"material": "amorphous SiO₂/largely crystalline HfO₂ with an oxide layer of 50% Al and 50% Ra", "family": "dipole layers between amorphous silica and largely crystalline hafnia", "design": {"dopant": "Ra", "codopant": "Al", "share": 50}, "added_cations_1e14_per_cm2": {"Al": 3.63, "Ra": 3.63}, "method": "Learned potentials made this structure. NEP89 quenched the two films, and PET-MAD relaxed them, and then, with every mass set to 25 u, melted the middle of the stack at 5000 K, held it at 3200 K for 4.5 ps, cooled it to 1400 K in 9 ps and then to 100 K, and relaxed it. r²SCAN at 500 eV (PAW, Γ point, dipole correction) then relaxed it for up to 12 steps, towards 0.12 eV/Å. Atoms tagged 0 stayed where the potentials put them, and those tagged 2 moved as one body. The undoped stacks' and crystalline oxides' values were calculated beforehand in the DFT code, with the same PAW files. A threshold shift is the vacuum step of a blank, which is the same stack with a layer of HfO₂, less this stack's.", "check_against_measurements": "This method missed its check: for six elements, differences between mean shifts were 0.32 V off, where 0.25 was allowed and predicting no change gives 0.44. That supports a large change's direction, and not its size. The other quantities are unchecked. Measured with Al alone, in other stacks: +40 mV for each 10¹⁴/cm² (Suarez-Segovia et al., IEEE Electron Device Letters), and +0.12 V for 0.56 nm of its oxide (Zheng et al., IEEE Transactions on Electron Devices, 2022). No measured shift was compared for Ra.", "limits": "There is no silicon channel, gate metal or fixed charge, and the layer was put at the interface by hand. The potentials have no explicit long-range electrostatics. PET-MAD's energies favour large dipoles more than r²SCAN's do, so it probably exaggerates differences between layers. The slab's free faces can set its gap. The melt's height is fixed by an assumed volume for each oxide, which the added thickness mostly repeats.", "note": "This is one small glass. Its step scatters from glass to glass by 0.6 to 1.2 V, depending on the layer, so only the mean of many is a prediction. A state's shares are as the DFT code divides it among the atoms, and another division would give other shares.", "zero_of_the_shifts": "The blank only adds HfO₂ to HfO₂, which should shift nothing, yet its vacuum step lies 0.26 ± 0.05 V from that of the stack with no layer, for an unknown cause. So the zero of these shifts is unsure by about that much, and those from the blank were mostly more negative than the measured ones.", "threshold_shift_of_all_cells_V": {"mean": -0.494, "standard_error": 0.077, "cells": 127, "mean_from_the_stack_with_no_layer": -0.227}, "r2SCAN": {"vacuum_step_hafnia_less_silica_eV": -3.008, "slab_gap_eV": 2.989, "highest_filled_state_shares": {"O": 0.95, "Si": 0.04, "Hf": 0.0, "Al": 0.0, "Ra": 0.01}, "lowest_empty_state_shares": {"O": 0.39, "Si": 0.0, "Hf": 0.61, "Al": 0.0, "Ra": 0.0}, "threshold_shift_V": 1.084, "largest_force_left_eV_per_angstrom": 0.103, "dopants": {"Al": {"effective_coordination_number": 3.99, "oxygen_bond_angstrom": 1.763, "share_of_its_oxygens_on_Si": 0.36, "share_of_its_oxygens_on_Hf": 0.5}, "Ra": {"effective_coordination_number": 6.23, "oxygen_bond_angstrom": 2.858, "share_of_its_oxygens_on_Si": 0.58, "share_of_its_oxygens_on_Hf": 0.46}}, "Si_O_Si_bridges": 44, "oxygens_on_one_Si": 9, "O_O_bonds": 0}, "structure_from_the_learned_potentials": {"cell_angstrom": [10.5, 10.5, 29.0], "elements": "O O O O O Si O Si O O O O Si O Si O Si O Si O O O O Si O Si Si Si O Si O O O Si O Si Si O Si Si O O Si O O Si O Si O O O O O O O Si Si O O O O Si O O O O O O Si O O Si O O O O Hf O Hf Hf Hf Hf O O O O O O O Hf O O O O O O Hf O Hf Hf O O O O O O Hf O O O O Hf O Hf O O O Hf O Hf O O O O Hf O O O O O Hf Hf Hf O O Hf Hf O O Hf O Hf Hf Hf Al Al O Ra O Al O O O O O O Al O Ra Ra Ra O", "tags": "111010001010100110011111111010010001111111010010001100111010000001000010112111222221212221211121221211112122112121212222221122122212111112112112111111111111111111", "positions_angstrom": [[3.424, 2.122, 9.898], [2.642, 7.541, 9.672], [5.142, 4.367, 12.256], [7.817, 4.798, 7.975], [5.474, 6.743, 10.888], [1.522, 1.25, 6.224], [5.402, 3.393, 7.718], [4.64, 0.647, 6.356], [6.273, 0.245, 13.293], [2.52, 8.545, 5.404], [4.198, 4.717, 9.751], [1.077, 5.396, 6.705], [4.209, 0.738, 9.426], [9.558, 6.74, 7.936], [8.636, 4.002, 6.819], [9.429, 1.189, 9.45], [2.015, 6.707, 10.874], [3.071, 0.876, 6.11], [10.462, 2.067, 8.578], [7.782, 0.055, 17.949], [1.323, 7.878, 11.758], [7.793, 6.957, 9.759], [1.904, 1.148, 11.739], [8.998, 6.356, 13.084], [9.533, 2.933, 11.532], [0.653, 8.174, 13.151], [6.439, 10.499, 11.63], [1.106, 8.886, 6.122], [7.554, 6.528, 12.388], [4.436, 5.568, 5.723], [0.708, 10.421, 5.662], [0.851, 2.882, 9.693], [4.964, 9.688, 5.722], [10.241, 6.297, 6.517], [1.336, 2.779, 5.619], [5.688, 0.545, 14.81], [4.6, 5.399, 11.185], [7.477, 1.176, 11.209], [2.047, 2.422, 10.78], [9.077, 1.436, 11.033], [3.191, 6.04, 11.781], [9.313, 4.802, 9.94], [2.011, 4.146, 6.251], [9.718, 0.4, 12.072], [1.316, 8.785, 7.748], [4.153, 4.334, 8.203], [9.979, 5.251, 12.425], [5.995, 3.208, 6.194], [0.04, 7.7, 5.739], [4.352, 5.691, 7.344], [1.001, 5.617, 10.348], [5.95, 9.879, 15.927], [7.597, 3.036, 6.088], [9.241, 5.176, 5.85], [2.998, 10.167, 9.355], [0.031, 4.403, 11.024], [6.945, 7.333, 11.081], [9.753, 3.099, 7.56], [6.909, 8.95, 11.401], [5.626, 4.54, 5.329], [3.855, 8.33, 7.643], [4.02, 8.399, 6.014], [4.667, 7.1, 5.277], [5.421, 1.825, 5.59], [1.115, 1.322, 7.769], [5.163, 0.293, 10.676], [2.792, 3.655, 7.604], [5.012, 0.698, 7.94], [2.661, 8.774, 8.666], [3.067, 4.83, 5.209], [1.588, 3.682, 11.754], [8.626, 5.834, 8.905], [2.903, 9.088, 15.503], [9.359, 1.882, 16.397], [2.26, 1.911, 23.789], [2.256, 5.503, 20.121], [3.89, 9.41, 19.499], [5.764, 4.985, 20.089], [7.509, 8.308, 23.362], [2.258, 5.722, 22.267], [0.509, 8.31, 23.365], [0.509, 3.058, 23.365], [7.51, 6.835, 21.974], [9.236, 0.306, 20.142], [0.508, 9.56, 21.78], [2.336, 0.281, 20.063], [0.51, 1.587, 21.975], [5.76, 7.163, 23.789], [0.51, 4.31, 21.782], [8.913, 6.724, 18.513], [9.257, 9.602, 23.736], [1.822, 6.918, 16.61], [0.619, 4.152, 15.576], [2.029, 8.296, 19.538], [9.258, 1.911, 23.788], [9.335, 3.024, 19.818], [4.01, 8.308, 23.366], [7.508, 1.586, 21.974], [5.932, 1.105, 17.662], [5.758, 5.722, 22.267], [8.901, 5.86, 14.638], [2.221, 3.01, 19.891], [7.169, 2.42, 18.576], [7.171, 7.783, 18.757], [2.259, 7.162, 23.791], [9.207, 5.492, 20.17], [5.758, 0.473, 22.264], [9.259, 7.161, 23.79], [9.481, 8.303, 19.676], [6.366, 1.784, 15.725], [4.007, 4.308, 21.783], [0.501, 9.55, 19.732], [7.508, 9.559, 21.779], [2.542, 6.635, 18.42], [4.007, 9.558, 21.781], [3.808, 0.08, 17.736], [2.256, 9.603, 23.739], [2.258, 0.473, 22.265], [0.509, 6.836, 21.976], [9.259, 0.474, 22.263], [5.759, 1.912, 23.789], [5.758, 4.354, 23.741], [1.159, 7.074, 14.283], [0.338, 5.662, 18.144], [7.509, 3.058, 23.365], [4.009, 1.586, 21.976], [7.78, 5.168, 17.939], [4.009, 6.835, 21.978], [7.507, 4.309, 21.782], [2.256, 4.353, 23.742], [7.563, 4.145, 19.618], [9.259, 5.722, 22.266], [7.644, 9.44, 19.647], [0.608, 2.813, 18.011], [0.351, 1.765, 14.279], [2.297, 1.61, 18.443], [3.989, 4.089, 19.613], [9.258, 4.352, 23.738], [3.737, 5.114, 17.969], [9.267, 1.607, 18.382], [5.759, 9.604, 23.738], [0.51, 4.196, 19.608], [0.13, 6.005, 15.931], [4.009, 3.058, 23.366], [3.165, 0.17, 15.946], [0.712, 0.73, 12.922], [2.085, 1.529, 16.371], [5.92, 7.02, 16.393], [0.897, 9.646, 13.7], [0.543, 2.417, 15.939], [0.453, 0.252, 18.158], [4.376, 2.383, 18.517], [3.988, 6.361, 14.921], [9.399, 7.461, 16.733], [5.737, 10.361, 19.765], [4.238, 7.796, 18.466], [2.712, 7.452, 15.172], [9.549, 7.901, 13.114], [8.364, 3.199, 14.016], [3.299, 3.991, 13.967], [9.238, 9.822, 15.474], [4.138, 0.977, 14.737]]}, "structure_after_r2SCAN": {"cell_angstrom": [10.5, 10.5, 29.0], "elements": "O O O O O Si O Si O O O O Si O Si O Si O Si O O O O Si O Si Si Si O Si O O O Si O Si Si O Si Si O O Si O O Si O Si O O O O O O O Si Si O O O O Si O O O O O O Si O O Si O O O O Hf O Hf Hf Hf Hf O O O O O O O Hf O O O O O O Hf O Hf Hf O O O O O O Hf O O O O Hf O Hf O O O Hf O Hf O O O O Hf O O O O O Hf Hf Hf O O Hf Hf O O Hf O Hf Hf Hf Al Al O Ra O Al O O O O O O Al O Ra Ra Ra O", "tags": "111010001010100110011111111010010001111111010010001100111010000001000010112111222221212221211121221211112122112121212222221122122212111112112112111111111111111111", "positions_angstrom": [[3.418, 2.117, 9.89], [2.672, 7.53, 9.658], [5.201, 4.329, 12.23], [7.817, 4.798, 7.975], [5.463, 6.734, 10.892], [1.522, 1.25, 6.224], [5.402, 3.393, 7.718], [4.64, 0.647, 6.356], [6.34, 0.282, 13.214], [2.52, 8.545, 5.404], [4.196, 4.704, 9.753], [1.077, 5.396, 6.705], [4.195, 0.737, 9.406], [9.558, 6.74, 7.936], [8.636, 4.002, 6.819], [9.481, 1.121, 9.428], [2.048, 6.687, 10.854], [3.071, 0.876, 6.11], [10.462, 2.067, 8.578], [7.785, -0.068, 17.786], [1.355, 7.89, 11.71], [7.783, 6.962, 9.734], [1.794, 1.07, 11.607], [9.013, 6.303, 13.026], [9.547, 2.875, 11.457], [0.698, 8.135, 13.116], [6.446, 10.497, 11.548], [1.106, 8.886, 6.122], [7.571, 6.531, 12.346], [4.436, 5.568, 5.723], [0.708, 10.421, 5.662], [0.843, 2.928, 9.654], [4.964, 9.688, 5.722], [10.241, 6.297, 6.517], [1.336, 2.779, 5.619], [5.649, 0.56, 14.678], [4.613, 5.367, 11.195], [7.457, 1.176, 11.086], [2.017, 2.393, 10.733], [9.067, 1.39, 10.985], [3.2, 6.009, 11.78], [9.318, 4.805, 9.93], [2.011, 4.146, 6.251], [9.618, 0.337, 12.07], [1.316, 8.785, 7.748], [4.153, 4.334, 8.203], [9.975, 5.188, 12.378], [5.995, 3.208, 6.194], [0.04, 7.7, 5.739], [4.352, 5.691, 7.344], [1.023, 5.6, 10.338], [5.988, 9.92, 15.802], [7.597, 3.036, 6.088], [9.241, 5.176, 5.85], [2.981, 10.175, 9.34], [0.054, 4.363, 10.976], [6.933, 7.322, 11.051], [9.753, 3.099, 7.56], [6.909, 8.943, 11.373], [5.626, 4.54, 5.329], [3.855, 8.33, 7.643], [4.02, 8.399, 6.014], [4.667, 7.1, 5.277], [5.421, 1.825, 5.59], [1.115, 1.322, 7.769], [5.135, 0.274, 10.658], [2.792, 3.655, 7.604], [5.012, 0.698, 7.94], [2.661, 8.774, 8.666], [3.067, 4.83, 5.209], [1.586, 3.633, 11.724], [8.626, 5.834, 8.905], [3.137, 8.904, 15.25], [9.324, 1.766, 16.239], [2.276, 1.716, 23.609], [2.286, 5.343, 19.952], [3.899, 9.275, 19.292], [5.778, 4.805, 19.94], [7.526, 8.114, 23.182], [2.274, 5.527, 22.086], [0.526, 8.115, 23.184], [0.526, 2.863, 23.184], [7.526, 6.641, 21.794], [9.253, 0.151, 19.982], [0.525, 9.365, 21.599], [2.331, 0.129, 19.908], [0.526, 1.392, 21.794], [5.777, 6.969, 23.608], [0.526, 4.115, 21.601], [8.948, 6.618, 18.333], [9.274, 9.408, 23.555], [1.895, 6.83, 16.474], [0.602, 4.076, 15.479], [2.048, 8.153, 19.341], [9.275, 1.716, 23.608], [9.356, 2.884, 19.62], [4.027, 8.114, 23.185], [7.525, 1.391, 21.794], [5.943, 1.004, 17.472], [5.775, 5.527, 22.086], [8.879, 5.794, 14.566], [2.22, 2.855, 19.692], [7.181, 2.302, 18.393], [7.198, 7.659, 18.565], [2.275, 6.967, 23.61], [9.226, 5.344, 19.997], [5.775, 0.278, 22.083], [9.276, 6.967, 23.609], [9.484, 8.154, 19.547], [6.256, 1.834, 15.586], [4.024, 4.113, 21.603], [0.515, 9.386, 19.548], [7.525, 9.364, 21.598], [2.618, 6.491, 18.25], [4.024, 9.364, 21.6], [3.758, -0.084, 17.548], [2.273, 9.409, 23.558], [2.275, 0.278, 22.084], [0.526, 6.642, 21.795], [9.276, 0.279, 22.083], [5.776, 1.718, 23.608], [5.775, 4.159, 23.56], [1.225, 6.977, 14.167], [0.364, 5.546, 17.977], [7.526, 2.863, 23.184], [4.026, 1.391, 21.795], [7.799, 5.058, 17.772], [4.025, 6.64, 21.798], [7.523, 4.114, 21.601], [2.273, 4.158, 23.561], [7.586, 4.011, 19.416], [9.276, 5.528, 22.085], [7.646, 9.301, 19.456], [0.616, 2.689, 17.812], [0.323, 1.753, 14.13], [2.277, 1.443, 18.248], [4.004, 3.906, 19.427], [9.275, 4.157, 23.557], [3.792, 4.95, 17.813], [9.273, 1.457, 18.195], [5.776, 9.409, 23.557], [0.525, 4.057, 19.398], [0.173, 5.943, 15.775], [4.026, 2.863, 23.185], [3.124, 0.008, 15.721], [0.66, 0.66, 12.844], [2.044, 1.363, 16.186], [5.998, 6.813, 16.204], [0.878, 9.612, 13.695], [0.504, 2.325, 15.789], [0.468, 0.131, 18.018], [4.384, 2.209, 18.354], [4.033, 6.12, 14.832], [9.462, 7.408, 16.597], [5.742, 10.209, 19.634], [4.292, 7.648, 18.326], [2.816, 7.272, 15.016], [9.596, 7.836, 13.083], [8.321, 3.162, 13.84], [3.262, 3.781, 13.891], [8.909, 9.779, 15.125], [4.086, 0.891, 14.545]]}, "run_times": ["melt and quench of 2 cells with the learned potential PET-MAD, 64 runs (162 atoms): 1,942 to 4,843 s each on 4 vCPUs (AMD EPYC, Intel Xeon).", "r²SCAN relaxation, 128 runs (162 atoms): 213 to 3,487 s each on 16 vCPUs (AMD EPYC, Intel Xeon).", "HSE06 single point, 4 runs (162 atoms): 489 to 642 s each on 16 vCPUs (AMD EPYC)."]}